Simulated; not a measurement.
{"formula": "Na2S2", "space_group": "P6_3/mmc", "property": "relaxed structure and ground state", "method": {"name": "optB88-vdW", "program": "VASP 6.6.1", "in_general": "The crystal is relaxed with density functional theory in VASP, a plane-wave PAW code, using optB88-vdW, a nonlocal van der Waals functional, with spin. DFT starts from a learned potential's guess (PET-MAD or PET-OMat) where that lies near the starting structure, and from the starting structure too where the guess goes far. A few collinear magnetic orders are tried wherever a moment survives, and the relaxation keeps the starting symmetry unless such an order lowers it. All this is at 0 K, for perfectly ordered crystals, without zero-point energy, spin–orbit coupling or a Hubbard U. VASP gives the energies, forces and stresses, and our own optimiser moves the atoms and the cell, with the stress corrected for the finite cutoff.", "caveats": ["This is β-Na₂S₂, one of its two hexagonal forms."]}, "notes": ["Its formula, as written here, counts as 2 formula units."], "values": {"volume_Å3_per_atom": 21.93, "density_g_per_cm3": 2.08, "formation_energy_eV_per_atom": -0.969, "band_gap_eV": 1.17, "least_direct_gap_eV": 1.17, "magnetic_order": "none"}, "structure": {"cell": {"a": 4.456, "c": 10.2}, "sites": [["Na", "2a", 0, 0, 0], ["Na", "2c", "1/3", "2/3", 0.25], ["S", "4f", "1/3", "2/3", 0.6422]], "relaxed_in": "optB88-vdW", "starting_structure": "a calculated one from the Materials Project", "before_relaxation": {"space_group": "P6_3/mmc", "cell": {"a": 4.452, "c": 10.176}, "sites": [["Na", "2a", 0, 0, 0], ["Na", "2c", "1/3", "2/3", 0.25], ["S", "4f", "1/3", "2/3", 0.6442]]}}, "notes_on_the_results": {"notes": ["Relaxed Na₂S₂ (its formula unit is taken as NaS): space group P6_3/mmc, 8 atoms in the primitive cell, 21.93 Å³ per atom, 2.08 g/cm³", "Neighbours: Na1 has 6 S at 2.95 Å [NaS₆ octahedron, angles 82 to 98°]. Na2 has 6 S at 2.80 Å. S has 1 S at 2.20 Å and 6 Na (3 at 2.80 and 3 at 2.95 Å). The shortest Na–Na distance is 3.62 Å.", "Formation energy: −0.969 eV per atom, from bcc Na (space group Im-3m) and orthorhombic S₈ (space group Fddd).", "Magnetism: no moments survive from a start with parallel spins.", "Band gap (optB88-vdW): 1.17 eV, direct, at Γ."]}, "run_times": {"this_calculation": ["VASP, optB88-vdW single point, 2 runs (8 atoms): 33 s (32 k-points, spin-polarised, light settings) and 33 s (147 k-points) on 16 vCPUs.", "The learned potential PET-OMat, finite-difference Hessian to precondition DFT's relaxation (8 atoms): 9 s on 4 vCPUs (Intel Xeon).", "VASP, optB88-vdW relaxation (8 atoms, 32 k-points, 3 steps): 41 s on 16 vCPUs (Intel Xeon).", "VASP, optB88-vdW single point with band energies (8 atoms, 75 k-points, bands at 48 k-points): 40 s on 16 vCPUs (AMD EPYC).", "Together these used 40 vCPU-minutes."]}}